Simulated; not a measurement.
{"formula": "MgTi2O5", "space_group": "Cmcm", "property": "relaxed structure and ground state", "method": {"name": "optB88-vdW", "program": "VASP 6.6.1", "in_general": "The crystal is relaxed with density functional theory in VASP, a plane-wave PAW code, using optB88-vdW, a nonlocal van der Waals functional, with spin. DFT starts from a learned potential's guess (PET-MAD or PET-OMat) where that lies near the starting structure, and from the starting structure too where the guess goes far. A few collinear magnetic orders are tried wherever a moment survives, and the relaxation keeps the starting symmetry unless such an order lowers it. All this is at 0 K, for perfectly ordered crystals, without zero-point energy, spin–orbit coupling or a Hubbard U. VASP gives the energies, forces and stresses, and our own optimiser moves the atoms and the cell, with the stress corrected for the finite cutoff.", "caveats": ["Real samples have Mg and Ti partly exchanged. This is the fully ordered structure."]}, "structure": {"cell": {"a": 3.742, "b": 9.772, "c": 10.071}, "sites": [["Mg", "4c", 0, 0.1959, 0.25], ["Ti", "8f", 0, 0.1326, 0.5674], ["O", "4c", 0, 0.7828, 0.25], ["O", "8f", 0, 0.0465, 0.1133], ["O", "8f", 0, 0.3142, 0.0621]], "relaxed_in": "optB88-vdW", "starting_structure": "a calculated one from the Materials Project", "before_relaxation": {"space_group": "Cmcm", "cell": {"a": 3.741, "b": 9.735, "c": 10.001}, "sites": [["Mg", "4c", 0, 0.1964, 0.25], ["Ti", "8f", 0, 0.1333, 0.5667], ["O", "4c", 0, 0.7832, 0.25], ["O", "8f", 0, 0.0469, 0.1132], ["O", "8f", 0, 0.3134, 0.0621]]}}, "values": {"volume_Å3_per_atom": 11.51, "density_g_per_cm3": 3.61, "formation_energy_eV_per_atom": -3.284, "band_gap_eV": 2.82, "least_direct_gap_eV": 2.85, "magnetic_order": "none"}, "notes_on_the_results": {"notes": ["Relaxed MgTi₂O₅: space group Cmcm, 16 atoms in the primitive cell, 11.51 Å³ per atom, 3.61 g/cm³", "Neighbours: Mg has 6 O (2 at 2.01, 2 at 2.05 and 2 at 2.22 Å). Ti has 6 O at 1.81 to 2.20 Å [TiO₆ octahedron, uneven bonds, angles 77 to 105°]. O1 has 2 Ti at 2.02 Å and 2 Mg at 2.05 Å. O2 has 2 Ti at 1.81 and 2.01 Å and 1 Mg at 2.01 Å. O3 has 3 Ti (2 at 1.94 and 1 at 2.20 Å, the nearest two 149° apart) and 1 Mg at 2.22 Å. The shortest Ti–Ti distance is 2.93 Å, Mg–Ti 3.11 Å and Mg–Mg 3.74 Å.", "Formation energy: −3.284 eV per atom, from hcp Mg (space group P6_3/mmc), hcp Ti (space group P6_3/mmc) and O₂ molecules.", "Magnetism: no moments survive from a start with parallel spins.", "Band gap (optB88-vdW): 2.82 eV, indirect, from Γ to the zone-boundary point k = (0, 1, 0). The least direct gap is 2.85 eV, at Γ. Here k is in the reciprocal axes of the conventional cell."]}, "run_times": {"this_calculation": ["VASP, optB88-vdW single point, 2 runs (16 atoms): 65 s (24 k-points, spin-polarised, light settings) and 84 s (108 k-points) on 32 vCPUs (AMD EPYC).", "The learned potential PET-OMat, finite-difference Hessian to precondition DFT's relaxation (16 atoms): 11 s on 4 vCPUs (Intel Xeon).", "VASP, optB88-vdW relaxation (16 atoms, 24 k-points, 3 steps): 1.8 min on 32 vCPUs (Intel Xeon).", "VASP, optB88-vdW single point with band energies (16 atoms, 48 k-points, bands at 93 k-points): 2.4 min on 32 vCPUs (Intel Xeon).", "Together these used 3.6 vCPU-hours."]}}